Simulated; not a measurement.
{"formula": "Ba3LaPt2O9", "space_group": "C2/c", "property": "surface energy and work function", "of": {"face": "(0 0 1)", "termination": "half a plane of BaO, with O at 0.24 Å beneath it as cut"}, "method": {"name": "r²SCAN on a slab", "program": "dft", "known_error": "In our r²SCAN tests on four faces of Fe and Ni, work functions were 0.25 to 1.0 eV too low, and Fe's mean surface energy matched measurement; other magnets' are untested."}, "notes": ["The slab was started in the crystal's magnetic order, and no other was tried at the face.", "The surface stress is rough: in our test on one face of a metal, it went from 0.8 to 1.9 N/m with the mesh and the thickness.", "The cut leaves half of one plane on each side, and a face that ends in a whole plane can have very different values.", "The slab is bare and stoichiometric. A learned potential (PET-OMat) chose its cut and starting positions, from which r²SCAN relaxed it, with its middle held. A reconstruction may have been missed, and no other thickness was tried.", "The values leave out spin–orbit coupling.", "The remaining notes are on the crystal's structure and ground state.", "Without a U, r²SCAN can turn an insulating oxide or halide with moments into a metal.", "r²SCAN can give a metal moments that are too large, or that the real one lacks, and can choose the wrong order."], "caution": "Some of these results are doubtful; see the notes after them.", "structure": {"cell": {"a": 5.999, "b": 10.293, "c": 15.336, "beta": 93.41}, "sites": [["Ba", "4e", 0, 0.0101, 0.25], ["Ba", "8f", 0.0137, 0.3343, 0.5957], ["La", "4a", 0, 0, 0], ["Pt", "8f", 0.0266, 0.3357, 0.1618], ["O", "4e", 0, 0.4858, 0.25], ["O", "8f", 0.0496, 0.177, 0.0919], ["O", "8f", 0.1802, 0.4091, 0.4299], ["O", "8f", 0.2183, 0.2634, 0.2656], ["O", "8f", 0.2176, 0.0895, 0.8948]], "relaxed_in": "r²SCAN", "starting_structure": "a guess, made by putting other elements into another crystal's structure, and relaxing or resizing it with learned potentials", "slab": {"atoms": 60, "thickness_A": 15.3, "surface_cell": {"a": 6.0, "b": 10.29, "gamma": 90.0}}}, "values": {"surface_energy_J_per_m2": 1.21, "work_function_eV": 4.35, "tensile_surface_stress_averaged_over_directions_N_per_m": -1.4, "outer_atoms_move_out_from_slab_middle_A": {"Ba": 0.12, "O": 0.19}}, "ground_state": {"method": "r²SCAN", "program": "dft", "energy_above_hull_meV_per_atom": 1, "magnetic_order": "ferromagnetic", "kind_of_order_is_decided_in_this_method": false}, "notes_on_the_results": {"notes": ["Relaxing moves O atoms by up to 1.1 Å, so the values are of a face that has rearranged, and may no longer end as it was cut.", "The cut breaks 16.2 Ba–O (2.71 to 3.07 Å) and 9.7 Pt–O (2.05 to 2.07 Å) bonds per nm², besides 6.5 Ba–O (3.39 Å) contacts, for the two new faces together.", "Another cut of this face gives 1.29 J/m², as the mean of its two sides.", "Another cut of this face, which the learned potential puts about as low or lower, wasn't calculated to the end or failed a check.", "The remaining notes are on the crystal's structure and ground state.", "The magnetic order is undecided, since a rougher run with opposed spins, which are slight within the atomic spheres, ended near or below parallel spins and wasn't followed up.", "The ground state's Fermi level lies about 0.2 eV below a gap of about 2.5 eV, with 2 holes between them for every 30 atoms.", "Spin–orbit coupling takes the ground state's largest spin moment from 0.17 to 0.11 μB."]}, "run_times": {"this_property": ["The learned potential PET-OMat, first guess at the structure, which DFT may not use (30 atoms): 13 s on 4 vCPUs (AMD EPYC).", "The learned potential PET-OMat, screening and relaxations of candidate slabs, 6 runs: from 11 s (at most 96 atoms) to 11 min (at most 96 atoms, 12 faces) on 16 vCPUs, summing to 20 min.", "r²SCAN relaxation in a fixed cell, 6 runs (spin-polarised, cell with vacuum): from 6.1 min (60 atoms, 28 k-points, 7 steps) to 10 min (120 atoms, 12 k-points, 7 steps) on 16 vCPUs (Intel Xeon), summing to 48 min.", "r²SCAN single point, 10 runs (spin-polarised): from 3.7 min (60 atoms, 300 k-points) to 19 min (60 atoms, 40 k-points, cell with vacuum) on 16 vCPUs, summing to 90 min.", "r²SCAN single point with band energies (120 atoms, 24 k-points, bands at 12 k-points, spin-polarised, cell with vacuum): 15 min on 16 vCPUs (Intel Xeon).", "Together these used 46 vCPU-hours.", "These runs were for 6 cuts of its faces together."]}}